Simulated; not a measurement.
{"formula": "BiRuS", "space_group": "P2_1/c", "property": "band gap's change with temperature", "method": {"name": "the non-adiabatic theory of Allen, Heine and Cardona, with r²SCAN's electrons and harmonic phonons from displaced atoms in a supercell, and a learned potential's thermal expansion", "program": "VASP 6.6.1, with our DFT code for the Born charges, the electronic permittivity and the expansion's effect on the gap; UPET 0.3.1 for the learned potentials; phonopy 4.13.0 to test the phonons; and our own scripts for the force constants, the longest polar waves, Fröhlich's estimate and the expansion", "known_error": "In our tests on tetrahedral group IV, III–V and II–VI semiconductors, 12 slopes near 300 K were typically 12% off measurement, mostly too gentle, and 15 zero-point shifts 40% off (most against the values in Miglio et al., arXiv:2011.12765), mostly too large in size, but other crystals may err far more: in LiH the method missed nearly all of the gap's measured fall from 0 to 300 K."}, "notes": ["Each shift, and each change of the cell, is from the static crystal, whose atoms are at rest. A band edge's shift is positive upward in energy. The edges' wave vectors are the ground state's, and a real or warm crystal may order its valleys otherwise. Excitons, spin–orbit coupling and the phonons' anharmonicity are left out.", "The thermal expansion is by the quasi-harmonic approximation to first order, in the learned potential PET-OMAD, on a structure that the potential relaxed and DFT didn't. Its strains are put on the cell that is given, and DFT gives their effect on the gap.", "Such potentials' expansions are typically 10 to 20% off measurement, and sometimes far more, and they often err on which axis expands more.", "The phonons were calculated in one supercell, of 48 atoms and with one wave vector for its electrons, and interpolated to a mesh of 12×12×14, with a correction for longer polar waves.", "With Bi, spin–orbit coupling can change an edge and its shift.", "Fröhlich's binding, αħω, is what the field of the polar phonons alone would give a carrier at its band edge, and is only for comparison. Its mass is the square of the mean of √m over directions and over the edge's bands, a polar phonon's energy from the edge.", "A band edge's k is in the reciprocal vectors of the cell that is given.", "The gap at 300 K is the ground state's gap without spin–orbit coupling plus the shift, so it has that gap's error.", "The remaining notes are on the crystal's structure and ground state.", "Without spin–orbit coupling, the gap in r²SCAN of a compound of Pb, Bi or Po can be far wider than the real one, as it is in PbTe and Bi₂Te₃."], "caution": "Some of these results are doubtful; see the notes after them.", "structure": {"cell": {"a": 6.388, "b": 6.267, "c": 6.367, "beta": 111.98}, "sites": [["Bi", "4e", 0.1489, 0.1317, 0.3689], ["Ru", "4e", 0.3056, 0.52, 0.3053], ["S", "4e", 0.3571, 0.6352, 0.6742]], "relaxed_in": "r²SCAN", "starting_structure": "a guess, made by putting other elements into another crystal's structure, and relaxing or resizing it with learned potentials"}, "values": {"slope_at_300_K_meV_per_K": -0.27, "zero_point_shift_meV": -53, "shift_at_300_K_meV": -104, "change_from_0_to_300_K_meV": -51, "band_gap_at_300_K_in_r²SCAN_eV": 0.37, "by_vibrations_at_a_fixed_lattice": {"slope_at_300_K_meV_per_K": -0.22, "zero_point_shift_meV": -45, "shift_at_300_K_meV": -85}, "by_thermal_expansion": {"slope_at_300_K_meV_per_K": -0.05, "zero_point_shift_meV": -8, "shift_at_300_K_meV": -18}, "valence_edge_at_a_fixed_lattice": {"at": "the zone-boundary point k = (0.5, 0, 0)", "slope_at_300_K_meV_per_K": 0.13, "zero_point_shift_meV": 26, "shift_at_300_K_meV": 49}, "conduction_edge_at_a_fixed_lattice": {"at": "a point near k = (0.6, 0.46, −0.4)", "slope_at_300_K_meV_per_K": -0.09, "zero_point_shift_meV": -19, "shift_at_300_K_meV": -36}, "frohlich_coupling": {"hole": 0.23, "electron": 0.22}, "frohlich_binding_meV": {"hole": 6, "electron": 6}, "frohlich_mass_m_e": {"hole": 0.71, "electron": 0.66}, "mean_electronic_permittivity": 25.4, "mean_static_permittivity": 36.2, "mean_polar_phonon_meV": 28, "mean_phonon_meV": 25, "rms_displacement_along_one_axis_pm": {"S": {"0 K": 4.4, "300 K": 6.6}, "Ru": {"0 K": 3.1, "300 K": 5.6}, "Bi": {"0 K": 2.9, "300 K": 6.4}}, "volume_change_in_a_learned_potential_percent": {"0 K": 0.31, "300 K": 0.67}, "axes_change_at_300_K_in_a_learned_potential_percent": {"a": 0.17, "b": 0.08, "c": 0.32}}, "ground_state": {"method": "r²SCAN", "program": "our DFT code", "energy_above_hull_meV_per_atom": 0, "band_gap_eV": 0.48, "band_gap_with_spin_orbit_eV": 0.47, "magnetic_order": "none"}, "notes_on_the_results": {"notes": ["A second learned potential, PET-MAD, gives its own expansion, likewise of a structure that it relaxed, which moves the gap by −9 meV at 0 K and −19 meV at 300 K, with a slope of −0.050 meV/K.", "Halving that mesh moves the shifts at 0 and 300 K by 7 and 6 meV, and the slope by 0.00 meV/K.", "The conduction edge's shift was taken 0.07 Å⁻¹ from it, at the nearest point that the sums' meshes hold, which makes it less sure.", "In VASP's runs for the vibrations, the gap between the wave vectors of the ground state's edges is 0.46 eV before any shift."]}, "run_times": {"this_property": ["Our DFT code, r²SCAN DFPT permittivity and Born charges with their ground state (12 atoms, 180 k-points, 8×8×8 k-mesh for the density and further k-points of its own for the field's response): 3.0 min on 16 vCPUs (AMD EPYC).", "The learned potential PET-OMAD, relaxation, and quasi-harmonic phonons in supercells (12-atom unit cell): 2.3 min on 4 vCPUs (AMD EPYC).", "Our DFT code, r²SCAN single point, 7 runs (12 atoms, 180 k-points): 18 to 22 s each on 4 vCPUs, summing to 2.4 min.", "Our DFT code, r²SCAN single point with band energies, 7 runs (12 atoms, 96 k-points, bands at 63 k-points): 8 to 12 s each on 16 vCPUs, summing to 65 s.", "Our DFT code, r²SCAN single point with band energies, 4 runs (12 atoms, 96 k-points): from 13 s (bands at 1 k-point) to 17 s (bands at 17 k-points) on 4 vCPUs (Intel Xeon), summing to 61 s.", "The learned potential PET-MAD, relaxation, and quasi-harmonic phonons in supercells (12-atom unit cell): 2.5 min on 4 vCPUs (AMD EPYC)."]}}